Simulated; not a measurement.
{"formula": "Sr3SbN", "space_group": "P6_3/mmc", "property": "Seebeck coefficient against doping and temperature", "of": {"carriers": "electrons"}, "method": {"name": "Boltzmann equation at a constant relaxation time, on r²SCAN's bands with spin–orbit coupling and without rVV10", "program": "The DFT code and BoltzTraP2 26.3.1", "known_error": "In our only tests with gaps over 1 eV in r²SCAN, on three oxides and TiCoSb, whose gaps reach 2.2 eV, it fell short of all 14 measured coefficients, typically by a third."}, "notes": ["BoltzTraP2 interpolated the bands from 91 k-points that symmetry leaves distinct, and misses further points near the edges by about 2 meV.", "Each mass is that of one parabolic band with as many electrons and the same conductivity or Seebeck coefficient.", "The values without an axis are for grains of all orientations side by side.", "While one sign of carrier conducts, the coefficient depends on how the relaxation time changes with energy, and not on its length. The second set of values has scattering in proportion to the density of states, which in doped crystals missed measurements by more, nearly always falling short, and sometimes had the wrong sign.", "The highest power factor is sought among the dopings of 10¹⁷ to 10²¹ per cm³ that give the coefficient the carriers' own sign, and leave the Fermi level within 0.5 eV of the gap.", "Doping only moves the Fermi level in the static crystal's bands, which is crude at 10²¹ per cm³. Phonon drag and polarons are left out, and whether the crystal can be so doped or so heated isn't calculated.", "The remaining notes are on the crystal's structure and ground state.", "Without spin–orbit coupling, a narrow gap in r²SCAN+rVV10 of a compound of Sb, Te, Hg or Tl can be too wide as well as too narrow."], "caution": "Some of these results are doubtful; see the notes after them.", "structure": {"cell": {"a": 7.191, "c": 6.295}, "sites": [["Sr", "6h", 0.8439, 0.6878, 0.25], ["Sb", "2c", "1/3", "2/3", 0.25], ["N", "2a", 0, 0, 0]], "relaxed_in": "r²SCAN+rVV10", "starting_structure": "a calculated one from the Alexandria database"}, "values": {"net_doping_per_cm3": [1e+18, 1e+19, 1e+20, 1e+21], "seebeck_coefficient_microvolt_per_K": {"300 K": [-496, -300, -131, -31], "600 K": [-597, -400, -212, -72], "900 K": [-656, -462, -269, -112]}, "seebeck_coefficient_with_scattering_by_density_of_states_microvolt_per_K": {"300 K": [-435, -242, -80, 10], "600 K": [-527, -330, -144, -3], "900 K": [-567, -384, -192, -30]}, "seebeck_coefficient_by_axis_microvolt_per_K": {"a": {"300 K": [-492, -297, -127, -14], "600 K": [-587, -390, -201, -51], "900 K": [-642, -446, -253, -92]}, "c": {"300 K": [-499, -304, -135, -44], "600 K": [-606, -409, -222, -88], "900 K": [-669, -476, -284, -126]}}, "conductivity_over_relaxation_time_1e18_per_ohm_m_s": {"300 K": [0.06, 0.6, 5.7, 40], "600 K": [0.054, 0.53, 5.1, 36], "900 K": [0.045, 0.45, 4.3, 32]}, "conductivity_over_relaxation_time_by_axis_1e18_per_ohm_m_s": {"a": {"300 K": [0.047, 0.47, 4.4, 26], "600 K": [0.041, 0.4, 3.8, 22], "900 K": [0.032, 0.32, 3.0, 19]}, "c": {"300 K": [0.085, 0.85, 8.3, 67], "600 K": [0.08, 0.8, 7.8, 62], "900 K": [0.071, 0.71, 6.9, 56]}}, "undoped_seebeck_coefficient_microvolt_per_K": {"600 K": 168, "900 K": 64}, "undoped_seebeck_coefficient_with_scattering_by_density_of_states_microvolt_per_K": {"600 K": 809, "900 K": 523}, "undoped_seebeck_coefficient_by_axis_microvolt_per_K": {"a": {"600 K": -73, "900 K": -98}, "c": {"600 K": 333, "900 K": 167}}, "undoped_conductivity_over_relaxation_time_1e18_per_ohm_m_s": {"600 K": 4.6e-05, "900 K": 0.0039}, "undoped_conductivity_over_relaxation_time_by_axis_1e18_per_ohm_m_s": {"a": {"600 K": 2.8e-05, "900 K": 0.0023}, "c": {"600 K": 8.1e-05, "900 K": 0.0072}}, "undoped_carriers_of_each_sign_per_cm3": {"600 K": 340000000000000.0, "900 K": 3.7e+16}, "fermi_level_above_the_conduction_band_bottom_eV": {"300 K": [-0.08, -0.02, 0.07, 0.27], "600 K": [-0.23, -0.11, 0.03, 0.25], "900 K": [-0.4, -0.22, -0.03, 0.21]}, "conductivity_mass_in_electron_masses": {"300 K": [0.47, 0.47, 0.49, 0.71], "600 K": [0.52, 0.53, 0.55, 0.79], "900 K": [0.63, 0.63, 0.65, 0.89]}, "seebeck_mass_in_electron_masses": {"300 K": [1.0, 1.0, 1.1, 1.0], "600 K": [1.1, 1.1, 1.1, 1.2], "900 K": [1.2, 1.2, 1.2, 1.4]}, "highest_power_factor_over_relaxation_time_1e10_W_per_m_K2_s": {"300 K": 9.9, "600 K": 26, "900 K": 43}, "doping_at_that_power_factor_per_cm3": {"300 K": 1e+20, "600 K": 3e+20, "900 K": 5e+20}, "seebeck_coefficient_at_that_power_factor_microvolt_per_K": {"300 K": -114, "600 K": -145, "900 K": -154}, "gap_of_these_bands_eV": 1.19}, "ground_state": {"method": "r²SCAN+rVV10", "program": "dft", "energy_above_hull_meV_per_atom": 28, "magnetic_order": "none"}, "notes_on_the_results": {"notes": ["The bands have a gap of 1.19 eV, against a gap of 1.22 eV without spin–orbit coupling.", "Within 0.3 eV of their bottom, the conduction bands have minima at M (3 valleys), at Γ (one valley, 0.07 eV higher) and at Γ (one valley, 0.30 eV higher). Valleys with a barrier of under 15 meV between them count as one.", "At 900 K and light doping, the undoped crystal's own electrons and holes shrink the second set's values, which then hang on the gap.", "The undoped values hang on the gap, and the coefficient above all on the assumption that electrons and holes have the same relaxation time. At 600 and 900 K they hold only for a perfect crystal, since a real one's defects can outnumber so few carriers. At 600 K the coefficient can be tens of μV/K off, since the sums count no state over 18 kT from the Fermi level. At 300 K the gap is too wide for the sums to give them.", "The remaining notes are on the crystal's structure and ground state.", "The crystal lies 28 meV per atom above another structure of this formula, one from the Materials Project in space group Pm-3m."]}, "run_times": {"this_property": ["r²SCAN single point, 2 runs (10 atoms): 8 s (4×4×4 k-mesh) and 13 s (162 k-points) on 4 vCPUs (AMD EPYC).", "r²SCAN single point with band energies, 2 runs (10 atoms, 4×4×4 k-mesh): 9 s (bands at 8 k-points) and 15 s (bands at 40 k-points) on 4 vCPUs (AMD EPYC).", "r²SCAN+SOC single point with band energies, 4 runs (10 atoms, 4×4×4 k-mesh): from 10 s (bands at 10 k-points) to 24 s (bands at 24 k-points) on 16 vCPUs (Intel Xeon), summing to 65 s.", "BoltzTraP2, band interpolation and Boltzmann transport (10 atoms, 10 bands, 91 irreducible k-points): 8 s on 4 vCPUs (AMD EPYC).", "BoltzTraP2, band interpolation and search for valleys (10 atoms, 10 bands, 91 irreducible k-points): 6 s on 4 vCPUs (AMD EPYC).", "Together these used 21 vCPU-minutes."]}}